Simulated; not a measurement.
{"step": "CH3CH(CH)OH* → CH3CH(C)OH* + H*", "face": "Co(0001)", "about": "Part of a network of reactions for the thermal atomic layer deposition of Co on itself. The slab was cut from the crystal at rev-vdW-DF2's lattice (a = 2.478, c = 4.003 Å), and is 6.0 Å thick, with its lowest 50% of atoms held. It's a magnet in rev-vdW-DF2, with up to 1.7 μB on an atom, and the learned potentials that proposed its structures take no spin. In rev-vdW-DF2's tests of this slab with Cl, CO and an adatom, a finer k-mesh than the energies' moved an energy of adsorption by up to 0.02 eV (1.2%), a wider cell (where the site was the same) by 0.01 eV (0.7%), and more held layers by 0.02 eV (0.9%), where the percentages are of those energies' mean size. r²SCAN+rVV10 makes the clean slab a stronger magnet than rev-vdW-DF2 does (1.80 μB an atom against 1.67), and can stand apart on it: counted from CH₄ and H₂, it puts a C atom 0.67 eV higher, against at most 0.13 on the pure metals without spin.", "method": "Plane-wave PAW DFT in our DFT code. rev-vdW-DF2 made the structures and vibrations, from starts that learned potentials proposed, and r²SCAN+rVV10, optB88-vdW and RPBE are single points on those structures. optB88-vdW is close kin to rev-vdW-DF2, so their agreement shows little, and RPBE has no dispersion, so it binds large fragments too weakly. A star marks what is adsorbed. Each fragment is alone in its cell on a clean face, where a film that grows is crowded and rough. Energies are electronic, with no zero-point energy unless they say so. The slab is Co64, with its lowest 32 atoms held, in a cell of 0.85 nm² by 22.5 Å, with a dipole correction. Its k-mesh is 2×2 shifted for structures and 3×3 shifted for energies, which are extrapolated from a Gaussian smearing of 0.2 eV. Each energy had a search for lower electronic states. rev-vdW-DF2's also tested for a magnet, and the other methods have spin only where it found one. Wavenumbers are with the slab held still, so by the reduced mass the stretch of a bond to one of its atoms is too low, by up to about half where that atom is much the lighter. Reactants and products are each at their lowest found, and apart, from runs that aren't among those timed here. Atoms count as bonded within 1.22 times the sum of their covalent radii plus 0.1 Å, and hollows of different stacking aren't told apart.", "search": "The learned potential PET-MAD began 18 scans and 40 guesses with the bonds half made, and refined the lowest, which it also tried at 24 other places. Another learned potential climbed from 32 copies of the lowest tops. DFT tried 4 of the lowest paths, and a lower one may exist. Moves between sites and conformers are taken to be faster than the step. One calculator jumped between all these structures, which is the likely cause of any warning on its trajectory's energy.", "known_errors": ["Against 15 barriers of small molecules on Ru, Rh, Ir and NiAl, derived from measurements (three are those of functionals that match molecular beams, one of them RPBE), the mean absolute error was 0.41 eV (46% of the mean size) in rev-vdW-DF2, 0.50 (55%) in r²SCAN+rVV10, 0.35 (39%) in optB88-vdW and 0.16 (18%) in RPBE. On average rev-vdW-DF2 put the 7 from the gas 0.56 eV (77%) too low, the 5 splittings on the surface 0.29 eV (31%) too low and the 3 recombinations 0.28 eV (22%) too high. In rev-vdW-DF2, 29 differences between them of over 0.2 eV (0.87 on average) were 58% off, and 86% had the right sign. So rev-vdW-DF2 missed our pass mark (0.2 eV and 25%, with differences under 50% off and 85% right in sign). RPBE met it. Trends between faces are barely tested. No measured case had a halogen, a precursor or a large ligand, or was on Mo or a silicide.", "A random 162 steps were searched again on PET-MAD alone, about three times as hard and from another seed. In rev-vdW-DF2 its top was over 0.1 eV lower (about 14% of a typical barrier) in 24, and that much higher in 11. Only 10 of the lower ones were converged saddles that lead to the products, and those were at most 0.5 eV lower.", "As a test of the program alone, VASP made r²SCAN+rVV10 single points on the same structures for 1099 steps of smaller fragments without spin. Its barriers differed from our DFT code's by a mean 0.004 eV (0.6% of their mean size), and by at most 0.03."], "outcome": "The top is a saddle that was converged on DFT's forces, with a negative curvature along its mode. DFT relaxations from its two sides gave the structures before and after it. Those could stop at 0.05 eV/Å, so either may be a shelf and no true minimum.", "top_above_the_reactants_eV": {"rev-vdW-DF2": 0.23, "r²SCAN+rVV10": 0.48, "optB88-vdW": 0.26, "RPBE": 0.19, "range": "0.29 eV, 100% of their mean size (0.25 eV without RPBE)"}, "reaction_energy_eV": {"rev-vdW-DF2": -0.37, "r²SCAN+rVV10": -0.12, "optB88-vdW": -0.36, "RPBE": -0.46, "range": "0.34 eV, 104% of their mean size (0.25 eV without RPBE)", "signs": "agree"}, "rates": {"about": "By transition-state theory, at kT/h over the highest in free energy of the top and the two sides, with no tunnelling, diffusion or count of equivalent paths. Where two fragments meet, a constant is per site, and is to be multiplied by both coverages. The adsorbate's atoms vibrate harmonically on a rigid slab, with imaginary modes and those under 50 cm⁻¹ raised to that, which understates the entropy of what is loosely bound.", "°C": [200, 300, 400], "forward": {"rev-vdW-DF2_zero_point_change_to_the_top_eV": -0.11, "rev-vdW-DF2_prefactor_over_the_top_at_300_°C_per_s": "1.7e+13", "log10_rate_constant_per_s": {"rev-vdW-DF2": [11.9, 12.2, 12.4], "r²SCAN+rVV10": [9.3, 10.0, 10.6], "optB88-vdW": [11.6, 12.0, 12.2], "RPBE": [12.4, 12.6, 12.8], "range": [3.1, 2.6, 2.2], "range_without_RPBE": [2.6, 2.2, 1.8]}}, "backward": {"rev-vdW-DF2_zero_point_change_to_the_top_eV": -0.03, "rev-vdW-DF2_prefactor_over_the_top_at_300_°C_per_s": "7.2e+12", "log10_rate_constant_per_s": {"rev-vdW-DF2": [6.7, 7.8, 8.6], "r²SCAN+rVV10": [6.7, 7.8, 8.6], "optB88-vdW": [6.5, 7.7, 8.5], "RPBE": [6.1, 7.4, 8.2], "range": [0.6, 0.4, 0.4], "range_without_RPBE": [0.2, 0.1, 0.1]}}}, "in_rev-vdW-DF2": {"apart": {"CH3CH(CH)OH*": "C to 3 Co; H to 1 Co; O to 1 Co", "CH3CH(C)OH*": "C to 3 Co", "H*": "H to 3 Co"}, "along_the_path": {"before": {"eV_against_the_top_on_the_structures_mesh": -0.25, "parting_C1–H2_Å": 1.16, "bonded": "C to 3 Co; H to 1 Co; O to 1 Co"}, "top": {"eV_against_the_top_on_the_structures_mesh": 0.0, "parting_C1–H2_Å": 1.55, "bonded": "C to 3 Co; H to 1 Co"}, "after": {"eV_against_the_top_on_the_structures_mesh": -0.62, "parting_C1–H2_Å": 2.9, "bonded": "C to 3 Co; H to 3 Co"}}, "at_the_top": {"bonds_to_the_slab_Å": {"C1–Co(s)": [1.87, 1.91, 1.92], "H2–Co(s)": [1.51]}, "own_bonds_Å": {"C1–C3": 1.52, "C3–C5": 1.52, "C3–O9": 1.44}, "bader_charge_e": -0.49, "bader_charges_e": {"C1": -0.5, "C3": 0.5, "C5": 0.03, "O9": -1.04}, "work_function_eV": {"clean": 5.21, "with_it": 4.87}, "d_band_centre_of_the_bonded_atoms_when_clean_eV": -1.39, "moment_of_the_cell_μB": {"clean": 106.89, "with_it": 104.68}, "largest_move_of_a_slab_atom_Å": 0.08, "wavenumbers_cm-1": "668i 67 75 93 214 231 242 335 387 394 457 533 605 859 929 1009 1041 1081 1224 1247 1325 1351 1425 1432 1905 2862 2945 3018 3030 3485", "structure_Å": "C1 0.00 0.00 1.25; H2 1.31 -0.76 1.59; C3 -0.40 0.22 2.70; H4 -0.33 -0.76 3.22; C5 0.47 1.24 3.42; H6 0.16 1.31 4.47; H7 0.36 2.22 2.94; H8 1.53 0.94 3.38; O9 -1.75 0.70 2.79; H10 -2.34 0.02 2.38; Co(s) -1.24 -0.74 0.01; Co(s) 1.26 -0.71 0.08; Co(s) 0.03 1.47 0.02"}}, "run_times": ["a search for a fragment's poses with the learned potential PET-MAD (74 atoms): 661 s on 16 vCPUs (Intel Xeon).", "a search for a step's saddles with the learned potential PET-MAD (74 atoms): 634 s on 16 vCPUs (Intel Xeon).", "rev-vdW-DF2 search for a saddle and its ends in our DFT code, with the learned potential PET-MAD choosing the steps, 2 runs (74 atoms): 1,623 to 2,413 s each on 16 vCPUs (AMD EPYC, Intel Xeon).", "rev-vdW-DF2 relaxation of a slab in our DFT code (64 atoms): 82 s on 16 vCPUs (Intel Xeon).", "rev-vdW-DF2 single point on a slab in our DFT code, with a search for lower electronic states, 3 runs (64 to 74 atoms): 138 to 294 s each on 16 vCPUs (AMD EPYC, Intel Xeon).", "r²SCAN+rVV10 single point on a slab in our DFT code, with a search for lower electronic states, 2 runs (64 to 74 atoms): 241 to 409 s each on 16 vCPUs (AMD EPYC).", "optB88-vdW single point on a slab in our DFT code, with a search for lower electronic states, 2 runs (64 to 74 atoms): 277 to 398 s each on 16 vCPUs (Intel Xeon).", "RPBE single point on a slab in our DFT code, with a search for lower electronic states, 2 runs (64 to 74 atoms): 124 to 231 s each on 16 vCPUs (AMD EPYC).", "searches for saddles and their ends with a learned potential, and not DFT (74 atoms): 19 s on one shared H100.", "rev-vdW-DF2 force constants of an adsorbate by finite differences in our DFT code, 2 runs (74 atoms): 563 to 641 s each on 16 vCPUs (AMD EPYC)."]}